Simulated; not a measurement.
{"formula": "Ca6HfO8", "space_group": "Fm-3m", "property": "point defect", "of": {"defect": "Li on Ca's site"}, "method": {"name": "r²SCAN supercell at one k-point, searched from several starting structures in PBEsol, corrected for its size, and set against HSE06's band edges", "program": "VASP 6.6.1, with our DFT code for the band edges and the permittivity, and pydefect 0.10.1 for the correction", "known_error": "Twenty-four acceptors' levels were 0.26 eV from measured ones on average, and mostly too deep, and localised holes were up to 0.8 eV too deep; formation energies were 0.5 eV off for Schottky and Frenkel pairs, nearly all in halides, and a like calculation of neutral oxygen vacancies was 0.8 eV off."}, "notes": ["The remaining notes are on the crystal's structure and ground state.", "The gap in r²SCAN is typically 20 to 30% too narrow, by our tests."], "caution": "Some of these results are doubtful; see the notes after them.", "values": {"host_band_gap_eV": 5.85, "stable_charges": [0, -1], "further_charges_may_be_stable": true, "transition_levels": [{"charges": "0/-1", "above_valence_band_eV": 1.15, "below_conduction_band_eV": 4.7, "kind": "hole localised at the defect"}], "formation_energy_with_fermi_level_at_valence_band_top_eV": {"+1": 1.99, "0": 1.75, "-1": 2.9}, "formation_energy_with_fermi_level_in_mid_gap_eV": -0.02, "growth_for_these_energies": {"favours_the_defect": "most", "chemical_potentials_from_elements_at_0_K_eV": {"Li": -2.56, "Ca": -5.34}, "in_equilibrium_with": ["the phases into which the crystal would decompose, in its place", "O₂ gas at 1000 K and 1 bar", "solid CaO from the Materials Project", "solid CaHfO₃ from the Materials Project", "solid Li₆Hf₂O₇ from the Materials Project"]}, "unpaired_electrons": {"0": 1, "-1": 0}, "capture_of_a_carrier": {"charge_before": 0, "captures": "electron", "zero_phonon_line_eV": 4.7, "relaxation_energy_eV": 1.19, "mean_phonon_energy_meV": 50, "huang_rhys_factor": 24.1, "classical_barrier_to_nonradiative_capture_eV": 2.57, "emission_peak_if_radiative_eV": 3.5, "emission_width_at_300_K_eV": 0.66}}, "structure": {"cell": {"a": 9.529}, "sites": [["Ca", "24d", 0, 0.25, 0.25], ["Hf", "4a", 0, 0, 0], ["O", "8c", 0.25, 0.25, 0.25], ["O", "24e", 0.2202, 0, 0]], "relaxed_in": "r²SCAN", "starting_structure": "a calculated one from the Materials Project"}, "ground_state": {"method": "r²SCAN", "program": "our DFT code", "energy_above_hull_meV_per_atom": 12, "magnetic_order": "none"}, "notes_on_the_results": {"notes": ["Charges from +3 to −1 were calculated, in a supercell of 60 atoms whose images lie 9.5 Å apart. There, at one mean-value k-point, away from Γ, VASP relaxed 17 defect structures with PBEsol, and then, with r²SCAN, the best at each charge that the defect held. A relaxation stops, often at its first step in the second functional, once it is predicted to gain under 4 meV more in the first or 8 meV in the second, and that gain is counted. One that runs out of steps may have up to 50 meV left. The size correction (after Kumagai and Oba) uses a static permittivity of 12.4.", "Aligned by the mean electrostatic potential, HSE06's valence-band top lies 0.72 eV below r²SCAN's, and its conduction-band bottom 0.39 eV above r²SCAN's, whose gap is 4.73 eV with the supercell's settings. These values leave out spin–orbit coupling, which narrows the ground state's gap by 0.04 eV. Unless it is said below, a deep level stays put while those edges move, so its depth changes by that edge's shift.", "At the level (0/−1) the hole is localised on a single O (one with 3 Ca, 1 Hf and 1 Li neighbours). Its energy is taken from the orbital that it empties, in the distorted cell with that orbital filled, since r²SCAN would spread it out, and moves with the valence-band top from r²SCAN to HSE06. It isn't known whether the defect can turn positive, since no starting structure put a second hole into the first one's distortion.", "At a charge of −1, it has 4 O at 2.19 to 2.57 Å, where Ca had 6 O at 2.39 Å (of which 2 O are now 2.71 Å away), and lies 0.3 Å off the site. At a charge of 0 the defect has the localised hole. 63% of its orbital is on one O, with 22% on another O nearby. The first O's bond to Hf, of 2.07 Å, lengthens by 0.08 Å, its bond to Li, of 2.19 Å, lengthens by 0.82 Å, and its 3 bonds to Ca, of 2.37 Å, change by between −0.06 and +0.05 Å. The O moves 0.33 Å relative to those neighbours.", "At a charge of +1 it or the atoms near it can rearrange, but the best such structure that was found misses being stable by 0.24 eV where it comes nearest: it has 4 O at 1.89 to 2.13 Å, where Ca had 6 O at 2.39 Å (of which 2 O are now 2.95 Å away), and lies 0.6 Å off the site, and one O atom has moved 2.2 Å off its site, and two O have formed a bond of 1.49 Å.", "These energies put the crystal 12 meV per atom above its competing phases of other formulas, which is within the functional's error, so it is taken as level with them, which narrows the chemical potentials' range or fixes them.", "At a charge of 0 the defect can capture an electron from the conduction-band bottom, which frees 4.70 eV. The atoms then move, by 3.0 amu^½ Å in mass-weighted distance, and give 1.19 eV to phonons, so the emission peaks at 3.50 eV. Of that relaxation, 0.41 eV is the correction for the cell's size, mostly for the ions' polarisation beyond it. The motion and its forces are only those within the cell. By the forces that set off that motion, the phonons' mean energy is 50 meV, and so the Huang–Rhys factor is 24. That makes the band 0.57 eV wide at half its height in the cold, and 0.66 eV at 300 K. The two states' parabolas cross 2.6 eV up, which is the classical barrier to capture without light. Any error in HSE06's gap passes into these energies. Stiff modes rule the phonons' mean energy, so the Huang–Rhys factor is a lower bound. In our tests in GaN, this method's emission peaks were 0.15 to 0.9 eV too low.", "At a charge of +2, r²SCAN's own state would be stable. It is left out, since this method can't put a further hole's energy on the same footing as the trapped first one's, so the defect may well turn positive.", "These further numbers aren't settled. A state at a charge of +2 isn't counted, since this method can't put a further, loosely held hole on the same footing as the trapped first one. If it is counted, then by r²SCAN's own states, at +3, +2, +1 and −1, without the trapped one, (+2/−1) lies 0.50 eV above the valence-band top.", "By this method a hole also traps itself in the perfect crystal, by 0.51 eV, so no more than the rest of its depth binds it to the defect.", "O₂ is taken as no richer than at 1000 K and 1 bar, and all else is at 0 K. With the Fermi level less than 2.95 eV below the conduction-band bottom its energy is below zero, so it would form until it had pushed the Fermi level back.", "Only the nearest neighbours are listed, so longer bonds may be left out. HSE06 often makes so wide a gap too narrow, by a few tenths of an eV or, in the widest, by over 2 eV, so levels may lie further from one edge or both than is given, and one just inside the true gap may be missed. The edges' error also passes into the formation energies of charged states, and of those with a shallow or localised carrier."]}, "run_times": {"this_property": ["Our DFT code, r²SCAN single point (15 atoms, 4×4×4 k-mesh): 7 s on 4 vCPUs (AMD EPYC).", "Our DFT code, HSE06 single point (15 atoms, 3×3×3 k-mesh): 24 s on 16 vCPUs (AMD EPYC).", "Our DFT code, r²SCAN single point with band energies (15 atoms, 5×5×5 k-mesh, bands at 4 k-points): 7 s on 4 vCPUs (AMD EPYC).", "Our DFT code, r²SCAN DFPT Γ-point phonons, permittivity and Born charges with their ground state (15 atoms, 4×4×4 k-mesh, further k-points of its own for the field's response): 23 s on 16 vCPUs (AMD EPYC).", "pydefect, finite-size charge corrections, 29 runs: 2 to 5 s each on 4 vCPUs (AMD EPYC), summing to 84 s.", "Its runs, timed or not, include those on the perfect crystal, and any on an element, but not those behind its hull of competing phases."]}}